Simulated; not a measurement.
{"formula": "Ca2YRh9", "space_group": "R-3m", "property": "electric field gradients and quadrupole couplings", "method": {"name": "r²SCAN", "program": "dft", "known_error": "In our tests on 74 crystals, 83 quadrupole couplings of various elements lay typically 10% from the measured ones, and within 25% four times in five, though small ones can be far off."}, "notes": ["The gradients are for atoms at rest. Vzz is the tensor's principal value of largest size. A coupling is the size of eQVzz/h, for the isotope's tabulated quadrupole moment Q (Stone, IAEA, INDC(NDS)-0833, 2021). A site's number counts its element's sites in the structure's order."], "caution": "Some of these results are doubtful; see the notes after them.", "structure": {"cell": {"a": 5.232, "c": 26.052}, "sites": [["Ca", "6c", 0, 0, 0.1407], ["Y", "3a", 0, 0, 0], ["Rh", "3b", 0, 0, 0.5], ["Rh", "6c", 0, 0, 0.3324], ["Rh", "18h", 0.1654, 0.8346, 0.4145]], "relaxed_in": "r²SCAN", "starting_structure": "a calculated one from the Alexandria database"}, "values": {"sites": {"Ca": {"Vzz_1e21_V_per_m2": 0.42, "asymmetry": 0.0, "Vzz_axis": "along c", "isotope": "43Ca", "quadrupole_coupling_size_MHz": 0.414, "highest_NQR_line_MHz": 0.089}, "Y": {"Vzz_1e21_V_per_m2": 7.23, "asymmetry": 0.0}, "Rh1": {"Vzz_1e21_V_per_m2": -2.56, "asymmetry": 0.0}, "Rh2": {"Vzz_1e21_V_per_m2": 2.21, "asymmetry": 0.0}, "Rh3": {"Vzz_1e21_V_per_m2": 1.48, "asymmetry": 0.9}}}, "ground_state": {"method": "r²SCAN", "program": "dft", "energy_above_hull_meV_per_atom": 36, "magnetic_order": "none"}, "notes_on_the_results": {"notes": ["At Y, Rh1, Rh2 and Rh3, a coarser mesh of k-points may change the gradient by up to a quarter, or by 0.04 × 10²¹ V/m² where it is small.", "Where the asymmetry is near 1, Vzz's sign and axis say little."]}, "run_times": {"this_property": ["r²SCAN single point with electric field gradients (12 atoms, 864 k-points): 9 s on 16 vCPUs (AMD EPYC).", "r²SCAN single point with electric field gradients (12 atoms, 500 k-points): 35 s on 4 vCPUs (Intel Xeon).", "Together these used 4.7 vCPU-minutes."]}}